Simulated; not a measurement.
{"formula": "Ni5CoSe8", "space_group": "F-43m", "property": "band gap", "method": {"name": "HSE06, without phonons or spin–orbit coupling", "program": "dft", "known_error": "In our tests HSE06 left no gap in two magnets that are measured to have one of about 1 eV or more."}, "notes": ["The calculation keeps the crystal's symmetry, so it could miss a gap that needs orbitals or charges to order, or atoms to pair.", "The remaining notes are on the crystal's structure and ground state.", "Without a U, r²SCAN can turn an insulating sulfide or selenide with moments into a metal, as r²SCAN did GaV₄S₈ in our tests, though most such metals had no gap in HSE06 either.", "r²SCAN can give a metal moments that are too large, or that the real one lacks, and can choose the wrong order."], "caution": "The crystal's structure or ground state is in some doubt; see the notes after the results.", "structure": {"cell": {"a": 10.001}, "sites": [["Ni", "4a", 0, 0, 0], ["Ni", "16e", 0.6254, 0.6254, 0.6254], ["Co", "4c", 0.25, 0.25, 0.25], ["Se", "16e", 0.3833, 0.3833, 0.3833], ["Se", "16e", 0.8669, 0.8669, 0.8669]], "relaxed_in": "r²SCAN", "starting_structure": "a calculated one from the Alexandria database"}, "values": {"band_gap_eV": 0.0}, "ground_state": {"method": "r²SCAN", "program": "dft", "energy_above_hull_meV_per_atom": 13, "band_gap_eV": 0.0, "magnetic_order": "ferrimagnetic"}, "notes_on_the_results": {"notes": ["It isn't counted as a half-metal in HSE06: the majority spin has a gap of 1.06 eV, but the Fermi level lies at or beyond its lower edge.", "The remaining notes are on the crystal's structure and ground state.", "The crystal lies 13 meV per atom above another structure of this formula, one from our own calculations in space group R-3m."]}, "run_times": {"this_property": ["HSE06 single point, 2 runs (14 atoms, 4×4×4 k-mesh, spin-polarised): 78 to 81 s each on 16 vCPUs (AMD EPYC).", "PBEsol+U single point, 6 runs (14 atoms, 2×2×2 k-mesh, spin-polarised): 6 to 10 s each on 4 vCPUs (AMD EPYC), summing to 50 s.", "PBEsol+U search for the lowest filling of the orbitals (14 atoms, 2×2×2 k-mesh, spin-polarised, light settings): 16 s on 4 vCPUs (AMD EPYC).", "Together these used 47 vCPU-minutes."]}}